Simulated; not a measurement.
{"formula": "ErWB4", "space_group": "Pbam", "property": "band gap", "method": {"name": "HSE06, without phonons or spin–orbit coupling, but for the values that name the coupling", "program": "our DFT code", "known_error": "In our tests on six semiconductors with 4f electrons in the core, HSE06's gap was narrower than the measured one, mostly an edge of absorption, by 0.35 eV on average and by up to 0.6."}, "notes": ["HSE06's band edges were sought on its k-mesh, at points where the ground state's bands lie at or near their edges, and where its own levels pointed to a narrower gap. So a place that symmetry doesn't fix is usually taken from those bands, and is only rough.", "Real 4f levels can lie within the gap, and absorb light below it.", "Coordinates of k are in the reciprocal axes of the conventional cell.", "The remaining notes are on the crystal's structure and ground state.", "Er is calculated as trivalent, with its 4f electrons held in the core, so their moment and levels are left out. Its PAW file is pslibrary's, regenerated with an added f projector that was set by agreement with VASP.", "The ground state's values with spin–orbit coupling are our DFT code's without it, plus the changes that VASP finds in r²SCAN, since our DFT code can't add it with our PAW files that hold 4f electrons in the core."], "values": {"band_gap_eV": 0.42, "gap_type": "indirect", "valence_top_at": "zone-boundary point k = (0.5, 0, 0)", "conduction_bottom_at": "near k = (0.38, 0.06, 0.11)", "least_direct_gap_eV": 0.56, "least_direct_gap_at": "near k = (0.37, 0, 0)", "band_gap_with_spin_orbit_eV": 0.44, "least_direct_gap_with_spin_orbit_eV": 0.57}, "structure": {"cell": {"a": 5.998, "b": 11.586, "c": 3.599}, "sites": [["Er", "4g", 0.1277, 0.1492, 0], ["W", "4g", 0.1306, 0.4158, 0], ["B", "4h", 0.0233, 0.6938, 0.5], ["B", "4h", 0.1142, 0.5477, 0.5], ["B", "4h", 0.1331, 0.9682, 0.5], ["B", "4h", 0.2124, 0.8135, 0.5]], "relaxed_in": "r²SCAN", "starting_structure": "a calculated one from the Materials Project"}, "ground_state": {"method": "r²SCAN", "program": "our DFT code", "energy_above_hull_meV_per_atom": 0, "band_gap_eV": 0.28, "band_gap_with_spin_orbit_eV": 0.3, "magnetic_order_without_4f_moments": "none"}, "notes_on_the_results": {"notes": ["At their nearest, the two edges' k-points lie 0.23 Å⁻¹ apart.", "The gap with spin–orbit coupling is HSE06's, plus the 0.02 eV that the coupling adds to the gap in VASP's r²SCAN on this structure. That is only an estimate. The least direct gap with it is estimated in the same way. The coupling can't be added in our DFT code, since our PAW files with 4f electrons in the core are only scalar-relativistic."]}, "run_times": {"this_property": ["Our DFT code, HSE06 single point with band energies, 3 runs (24 atoms, 64 k-points): from 5.2 min (bands at 6 k-points) to 6.9 min (bands at 8 k-points) on 16 vCPUs (AMD EPYC), summing to 18 min."]}}